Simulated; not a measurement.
{"film": "amorphous In–Ga–Zn oxide (In:Ga:Zn = 4:1:1)", "defect": "two H in an oxygen vacancy", "method": "Plane-wave PAW DFT in VASP 6.6.1, with the potentials In_d, Ga_d_GW, Zn, O and H, at 450 eV, in a periodic amorphous cell of about 72 metal atoms, made self-consistent at the one k-point (¼, ¼, ¼). Each run begins with a rough one in PBEsol, which in a charged cell gives a BRMIX warning, as it starts from neutral atoms. Every run is a single point at a structure that r²SCAN relaxed in our DFT code, in a cell that a learned potential had quenched. A defect's structure is a minimum from a search about one site. It needn't be the lowest there, nor its charge the stable one. The cell has one defect for about 100 O, and a uniform background cancels any charge. Its O are matched to the perfect film's by the least movement, which also names any vacant site, and a distance from the defect is from the nearest of that site and its H. r²SCAN and LAK are meta-GGAs, and HSE06 is a screened hybrid. A quadrupole coupling, as NMR sees it, is C_Q = eQV_zz/h, where V_zz is the largest principal value in size of the electric field gradient at the nucleus, with the atoms at rest and no spin. η is that tensor's asymmetry, from 0 to 1, and near 1 the sign of C_Q means little. Q is 2.85783 for ²H, −25.58 for ¹⁷O, 772 for ¹¹⁵In, 107 for ⁷¹Ga and 122 for ⁶⁷Zn, in mb (Pyykkö, Mol. Phys. 116, 1328, 2018), the last good to 8%. The cores are frozen, so their polarisation is left out. The atoms described are any H, any hydroxyl's O, the nearest metal to any H on metal and, where electrons are trapped, the nearby metal or pair of metals whose spheres gain most s electrons in r²SCAN. Beside an H, those must also match the metals that hold the electrons in our DFT code. If that leaves no O or no metal, the most changed one is added, which is that within 4 Å whose 1s level the defect moves most, up or down. In, Ga and Zn count as bonded to O within 2.65, 2.35 and 2.5 Å, and to H within 2.45, 2.2 and 2.25, and H to O within 1.3.", "film's_making": "The film is modelled by 7 cubic, periodic and stoichiometric cells of 174 atoms, with no surface and no hydrogen of their own. A learned potential cooled each from a melt, at 10 K/ps from 1,900 to 700 K, at no pressure. 1 more of this film's cells was dropped for beginning to crystallise. r²SCAN relaxed the cells to zero pressure, though a cube keeps a shear stress of about 1 GPa, and aged them: it put a vacancy (neutral, and +2) or a proton at each O, or a hydride beside each metal atom, relaxed, undid that and relaxed again, and kept any form that was over 0.04 eV lower with no O–O or metal–metal bond. A wider search can still find lower ones. A sputtered or ALD film isn't made so, and its structure may differ.", "known_errors": "Against PySCF's r²SCAN with all electrons in 11 small molecules, the gradients at In, Ga and Zn were on average 10 to 12% too small with the usual potentials, and 2 to 4% with semicore ones, which free the next s and p shells. With either they were about 4% too small at O, and 3% too large at H. In four cells of amorphous InGaZnO₄, semicore potentials raised In's by 10%, Ga's by 9% and Zn's by 4%. No value here is corrected for that. In five defects' cells with the usual potentials, a cutoff of 600 eV or four k-points moved an element's in r²SCAN by under 1% on average. No larger cell was tried, and no second code has repeated a film.", "lab_check": "Against seven measured couplings of Zn, Ga and O in crystalline oxides and hydroxides, r²SCAN's median miss was 20%, which misses our bar of 15%, LAK's 20% and HSE06's 18%. r²SCAN's were 20 to 26% too small at three Ga, 43% at the one Zn, and up to 17% too large at three O. With semicore potentials, which we tried afterwards, its median miss was 18%. We found none at In or H, or in a film.", "series": "Quadrupole couplings: pairs of H in oxygen vacancies in amorphous In–Ga–Zn oxide (In:Ga:Zn = 4:1:1)", "cell": {"name": "cell 4, site 133", "atoms_with_no_defect": "In48 Ga12 Zn12 O102", "side_Å": 13.05, "film's_density_g/cm³": 6.37}, "charge": "+2", "hydrogen_is": "one H on metal and a hydroxyl", "metals_about_the_vacant_site_in_the_perfect_film": "In3Zn", "atoms_within_4_Å_of_the_defect_or_described_below,_by_their_numbers_in_this_cell,_xyz_in_Å": "the vacant site: -0.02 -0.12 -0.04; H 173: 0.00 0.00 0.00; H 174: -1.74 3.21 -0.10; O 152: -1.70 3.99 -0.75; O 74: -2.07 2.01 0.93; Zn 65: -0.39 0.62 -1.75; In 33: -1.49 0.08 1.43; In 9: 1.51 1.30 0.71; In 16: 0.54 -1.99 -1.45; Zn 61: -2.91 5.31 0.34; In 24: -2.44 2.86 -2.45; O 100: 0.52 2.38 -0.82; In 8: 0.51 4.46 -0.48; O 79: -1.34 -1.03 -2.08; O 77: -4.13 2.66 -0.98; O 91: 1.56 -0.27 -2.13; O 95: -2.90 4.28 2.03; O 94: 0.04 4.47 1.50; In 7: -4.05 2.58 1.18; In 30: -1.17 3.13 2.57; O 155: 0.10 1.29 2.43; O 170: 1.76 -2.39 0.32; O 147: -0.42 -1.49 2.53; O 93: -2.96 -0.98 0.34; O 154: -0.89 -3.19 -0.27; O 112: 2.51 -0.01 2.10; O 162: -0.54 1.86 -3.24; O 116: -1.70 -6.23 0.43; In 43: 0.37 -3.30 1.69; In 45: -2.71 -2.44 -1.05; O 122: -2.15 4.61 -3.51; O 73: -4.89 5.15 0.27; In 2: 1.74 2.18 -2.53; O 137: 3.19 2.01 -0.86; In 44: 3.56 -1.36 0.91; O 163: 0.42 5.96 -1.87; In 10: 0.86 -0.33 3.84", "nuclei": [{"nucleus": "²H of atom 173", "is": "an H on metal", "neighbours_(and_how_many_O_each_metal_has)": "Zn at 1.90 Å (4 O), In at 2.07 Å (5 O), In at 2.11 Å (5 O); nearest O at 2.57 and 2.65 Å", "C_Q_MHz": {"r²SCAN": -0.017, "LAK": -0.018, "HSE06": -0.018}, "η": {"r²SCAN": 0.75, "LAK": 0.73, "HSE06": 0.74}}, {"nucleus": "²H of atom 174", "is": "a hydroxyl's H", "neighbours_(and_how_many_O_each_metal_has)": "nearest O at 1.012 and 1.62 Å; its O has Zn at 2.10 Å (4 O), In at 2.17 Å (5 O), In at 2.27 Å (5 O)", "C_Q_MHz": {"r²SCAN": 0.165, "LAK": 0.161, "HSE06": 0.165}, "η": {"r²SCAN": 0.04, "LAK": 0.04, "HSE06": 0.04}}, {"nucleus": "¹⁷O of atom 152", "is": "a hydroxyl's O", "neighbours_(and_how_many_O_each_metal_has)": "Zn at 2.10 Å (4 O), In at 2.17 Å (5 O), In at 2.27 Å (5 O); H at 1.012 Å", "from_the_defect_Å": 1.01, "in_the_perfect_film": "Zn at 2.05 Å (4 O), Ga at 2.05 Å (5 O), In at 2.17 Å (5 O), In at 2.23 Å (5 O)", "moved_from_there_Å": 0.77, "in_the_perfect_film_in_r²SCAN": {"C_Q_MHz": 1.67, "η": 0.45}, "C_Q_MHz": {"r²SCAN": -3.26, "LAK": -3.67, "HSE06": -3.21}, "η": {"r²SCAN": 0.69, "LAK": 0.58, "HSE06": 0.72}}, {"nucleus": "⁶⁷Zn of atom 65", "is": "the nearest metal to an H on metal", "neighbours": "O at 1.93, 1.95, 2.18 and 2.19 Å; H at 1.90 Å; nearest metal In at 2.76 Å", "from_the_defect_Å": 1.9, "in_the_perfect_film": "O at 1.90, 1.96, 1.96, 2.28 and 2.48 Å; nearest metal In at 2.70 Å", "moved_from_there_Å": 0.15, "in_the_perfect_film_in_r²SCAN": {"C_Q_MHz": 39.4, "η": 0.7}, "C_Q_MHz": {"r²SCAN": 29.1, "LAK": 29.8, "HSE06": 29.6}, "η": {"r²SCAN": 0.69, "LAK": 0.67, "HSE06": 0.71}}], "other_atoms_within_4_Å": {"columns": "the atom (and its neighbours), its distance from the defect in Å, C_Q in MHz in the perfect film in r²SCAN, the same here in r²SCAN, LAK and HSE06, and η here in r²SCAN", "rows": ["O 74 (In3) 1.62 2.15 1.34 1.18 1.46 0.87", "In 33 (5 O and 1 H, was 6 O) 2.07 108 108 108 114 0.65", "In 9 (5 O and 1 H, was 5 O) 2.11 310 216 214 228 0.76", "In 16 (5 O, was 6 O) 2.41 -143 -191 -188 -203 0.92", "Zn 61 (4 O) 2.44 -15.5 -18.1 -18.5 -18.9 0.71", "In 24 (5 O) 2.47 222 -244 -241 -256 0.98", "O 100 (In3Zn) 2.51 4.12 3.38 3.26 3.50 0.48", "In 8 (5 O) 2.60 -208 -206 -204 -215 0.86", "O 79 (In3Zn) 2.60 4.50 4.40 4.15 4.59 0.45", "O 77 (In3Ga) 2.61 2.96 2.80 2.70 2.90 0.69", "O 91 (In3Zn) 2.63 4.49 5.06 4.67 5.39 0.31", "O 95 (In2Zn2) 2.65 2.17 2.47 2.28 2.57 0.39", "O 94 (In2GaZn) 2.71 -2.24 -2.05 -1.92 -2.19 0.10", "In 7 (5 O) 2.72 275 319 315 334 0.86", "In 30 (6 O) 2.74 -106 134 134 140 0.88", "O 155 (In4) 2.75 2.11 1.55 1.49 1.61 0.30", "O 170 (In4) 2.90 1.34 1.41 1.34 1.45 0.59", "O 147 (In4) 2.94 2.16 1.86 1.80 1.92 0.45", "O 93 (In3) 3.09 4.23 4.91 4.48 5.23 0.56", "O 154 (In4) 3.20 -1.43 -1.08 -1.02 -1.12 0.84", "O 112 (In4) 3.27 -2.91 -3.00 -2.86 -3.15 0.80", "O 162 (In3Zn) 3.62 -2.91 -2.67 -2.55 -2.87 0.76", "O 116 (In2Zn2) 3.64 1.98 2.18 2.02 2.30 0.67", "In 43 (6 O) 3.64 -100 99 98 102 0.87", "In 45 (5 O) 3.69 182 -202 -201 -212 0.85", "O 122 (In2Ga) 3.71 3.29 4.92 4.52 5.18 0.86", "O 73 (In2Zn) 3.72 4.52 4.40 4.00 4.64 0.27", "In 2 (6 O) 3.77 -329 -334 -331 -352 0.56", "O 137 (In3Zn, was In2Zn) 3.87 4.13 -1.67 -1.65 -1.75 0.49", "In 44 (5 O) 3.91 -202 -151 -148 -159 0.75", "O 163 (In2GaZn) 3.91 1.48 1.84 1.75 1.89 0.70", "In 10 (6 O) 3.94 -151 146 146 155 0.78"]}, "run_times": ["r²SCAN ground state, with core levels and field gradients, in VASP, 2 runs (174 to 175 atoms): 749 to 936 s each on 16 vCPUs (AMD EPYC).", "LAK ground state, with core levels and field gradients, in VASP (175 atoms): 1,301 s on 16 vCPUs (AMD EPYC).", "HSE06 ground state, with core levels and field gradients, in VASP (175 atoms): 4,645 s on 16 vCPUs (AMD EPYC)."]}